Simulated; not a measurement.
{"formula": "Bi2Se2S", "space_group": "Pnma", "property": "point defect", "of": {"defect": "N on S's site"}, "method": {"name": "r²SCAN+rVV10 supercell at one k-point, searched from several starting structures in PBEsol, corrected for its size, and set against HSE06's band edges", "program": "VASP 6.6.1, with our DFT code for the band edges and the permittivity, and pydefect 0.10.1 for the correction", "known_error": "Twenty-four acceptors' levels were 0.26 eV from measured ones on average, and mostly too deep; formation energies were 0.5 eV off for Schottky and Frenkel pairs, nearly all in halides, and a like calculation of neutral oxygen vacancies was 0.8 eV off."}, "notes": ["Charges from +3 to −1 were calculated, in a supercell of 60 atoms whose images lie 11.4 Å apart. There, at one mean-value k-point, away from Γ, VASP relaxed 16 defect structures with PBEsol, and then, with r²SCAN+rVV10, the best at each charge that the defect held. A relaxation stops, often at its first step in the second functional, once it is predicted to gain under 4 meV more in the first or 8 meV in the second, and that gain is counted. One that runs out of steps may have up to 50 meV left. The size correction (after Kumagai and Oba) uses a static permittivity of 21 to 110 by axis.", "N₂ is taken as no richer than at 1000 K and 1 bar, and all else is at 0 K.", "The remaining notes are on the crystal's structure and ground state.", "Without spin–orbit coupling, the gap in r²SCAN+rVV10 of a compound of Pb, Bi or Po can be far wider than the real one, as it is in PbTe and Bi₂Te₃.", "With spin–orbit coupling a gap in r²SCAN+rVV10 is usually too narrow, so it needn't be nearer the real one than the gap without."], "caution": "The crystal's structure or ground state is in some doubt; see the notes after the results.", "values": {"host_band_gap_eV": 1.54, "stable_charges": [3, 2, 1, -1], "transition_levels": [{"charges": "+3/+2", "above_valence_band_eV": 0.4, "below_conduction_band_eV": 1.14}, {"charges": "+2/+1", "above_valence_band_eV": 0.54, "below_conduction_band_eV": 1.0}, {"charges": "+1/-1", "above_valence_band_eV": 0.56, "below_conduction_band_eV": 0.98}], "formation_energy_with_fermi_level_at_valence_band_top_eV": {"+3": 1.54, "+2": 1.94, "+1": 2.48, "-1": 3.59}, "formation_energy_with_fermi_level_in_mid_gap_eV": 2.82, "growth_for_these_energies": {"favours_the_defect": "most", "chemical_potentials_from_elements_at_0_K_eV": {"N": -1.03, "S": -0.76}, "in_equilibrium_with": ["the phases into which the crystal would decompose, in its place", "elemental Bi", "N₂ gas at 1000 K and 1 bar", "solid Bi₂S₃ from the Materials Project"]}, "unpaired_electrons": {"+3": 0, "+2": 1, "+1": 0, "-1": 0}}, "structure": {"cell": {"a": 11.651, "b": 4.084, "c": 11.366}, "sites": [["Bi", "4c", 0.0131, 0.25, 0.1656], ["Bi", "4c", 0.3387, 0.25, 0.9627], ["Se", "4c", 0.0526, 0.25, 0.6337], ["Se", "4c", 0.2217, 0.25, 0.2994], ["S", "4c", 0.3815, 0.25, 0.5546]], "relaxed_in": "r²SCAN+rVV10", "starting_structure": "a calculated one from the Materials Project"}, "ground_state": {"method": "r²SCAN+rVV10", "program": "our DFT code", "energy_above_hull_meV_per_atom": 9, "magnetic_order": "none"}, "notes_on_the_results": {"notes": ["Aligned by the mean electrostatic potential, HSE06's valence-band top lies 0.21 eV below r²SCAN+rVV10's, and its conduction-band bottom 0.07 eV above r²SCAN+rVV10's, whose gap is 1.26 eV with the supercell's settings. These values leave out spin–orbit coupling, which narrows the ground state's gap by 0.47 eV. Unless it is said below, a deep level stays put while those edges move, so its depth changes by that edge's shift.", "The level (+1/−1) takes more than one electron at once (negative U), and there the charge 0 lies 0.55 eV higher by a hydrogen-like estimate.", "At a charge of −1, it has 3 Bi at 2.22 to 2.26 Å, where S had 3 Bi at 2.70 to 2.93 Å, and lies 0.6 Å off the site. At a charge of +1, it has 1 S at 1.69 Å and 2 Bi at 2.29 Å, where S had 3 Bi at 2.70 to 2.93 Å (of which 1 Bi is now 3.98 Å away), and lies 2.2 Å off the site. At a charge of +2, with one unpaired electron and 57% of the atoms' spin on one N and one S, it has 1 S at 1.65 Å and 2 Bi at 2.35 to 2.42 Å, where S had 3 Bi at 2.70 to 2.93 Å (of which 1 Bi is now 4.10 Å away), and lies 2.2 Å off the site. At a charge of +3, it has 1 S at 1.60 Å and 2 Bi at 2.35 to 2.46 Å, where S had 3 Bi at 2.70 to 2.93 Å (of which 1 Bi is now 4.06 Å away), and lies 2.1 Å off the site, and one Se atom has moved 1.0 Å towards the defect's site, and one S and one Se have formed a bond of 2.46 Å.", "These energies put the crystal 8 meV per atom above its competing phases of other formulas, which is within the functional's error, so it is taken as level with them, which narrows the chemical potentials' range or fixes them.", "The charge +2 is stable by only 0.07 eV, which is within this method's error, so it may not be stable at all. At a charge of +1, +2 and +3 it has moved so far that it is really an interstitial beside a vacancy. Only the nearest neighbours are listed, so longer bonds may be left out.", "The remaining notes are on the crystal's structure and ground state.", "The crystal lies 9 meV per atom above another structure of this formula, one built by analogy with a form of Bi₂Te₂S, in space group R-3m.", "The ground state's band edges weren't searched for again with spin–orbit coupling, so its gap with that may be too wide."]}, "run_times": {"this_property": ["Our DFT code, r²SCAN single point, 2 runs (20 atoms): 18 s (20 k-points) and 24 s (84 k-points) on 4 vCPUs.", "Our DFT code, r²SCAN single point with band energies, 3 runs (20 atoms, 20 k-points): from 26 s (bands at 24 k-points) to 33 s (bands at 18 k-points) on 4 vCPUs (Intel Xeon), summing to 91 s.", "Our DFT code, HSE06 single point with band energies (20 atoms, 32 k-points, bands at 4 k-points): 3.4 min on 32 vCPUs (AMD EPYC).", "Our DFT code, r²SCAN single point with band energies (20 atoms, 63 k-points, bands at 4 k-points): 36 s on 4 vCPUs (AMD EPYC).", "Our DFT code, r²SCAN DFPT Γ-point phonons, permittivity and Born charges with their ground state (20 atoms, 40 k-points, further k-points of its own for the field's response): 3.8 min on 16 vCPUs (AMD EPYC).", "pydefect, finite-size charge corrections, 20 runs: 2 to 4 s each on 4 vCPUs, summing to 70 s.", "Its runs, timed or not, include those on the perfect crystal, and any on an element, but not those behind its hull of competing phases."]}}